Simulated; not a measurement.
{"formula": "Y2Rh2Cu", "space_group": "C2/c", "property": "Bader charges", "method": {"name": "r²SCAN, with Bader's analysis of the density", "program": "our DFT code", "known_error": "In our tests on over 100 crystals, our DFT code's and VASP's mean charges of an element differed by 0.01 e in the median, and by about 0.3 e at most, in perchlorates, where our DFT code's match a calculation with all the electrons."}, "notes": ["A Bader charge is not an oxidation state: in a salt it's usually smaller, and in an alloy it also counts how the atoms share the space.", "Our own script averages the atoms' charges, and gives any maximum of the density on a bond between two like atoms of a non-metal or metalloid to those atoms.", "Electrons between the atoms, as in an electride, count as an atom's unless the density has a maximum there."], "structure": {"cell": {"a": 9.943, "b": 5.305, "c": 7.587, "beta": 106.42}, "sites": [["Y", "8f", 0.147, 0.1443, 0.151], ["Rh", "8f", 0.1292, 0.3622, 0.5061], ["Cu", "4e", 0, 0.6699, 0.25]], "relaxed_in": "r²SCAN", "starting_structure": "a calculated one from the Alexandria database"}, "values": {"mean_charges_e": {"Y": 1.62, "Rh": -1.38, "Cu": -0.47}, "mean_basin_volumes_Å3": {"Y": 15.6, "Rh": 23.6, "Cu": 17.6}}, "ground_state": {"method": "r²SCAN", "program": "our DFT code", "energy_above_hull_meV_per_atom": 53, "magnetic_order": "none"}, "notes_on_the_results": {"notes": ["The remaining notes are on the crystal's structure and ground state.", "Another structure of this formula, one from Alexandria in space group Immm, lies 26 meV per atom below the crystal."]}, "run_times": {"this_property": ["Our DFT code, r²SCAN single point with Bader charges (10 atoms, 480 k-points): 21 s on 16 vCPUs (Intel Xeon)."]}}